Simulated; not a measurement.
{"formula": "HfTiZn6", "space_group": "P4/mmm", "property": "magnetic moments under pressure", "method": {"name": "r²SCAN, from cells of slightly less and more volume with the shape and atoms relaxed, at 0 K", "program": "dft", "known_error": "In our tests of r²SCAN on three strongly magnetic metals, the net moment's fall with pressure was within 12% of the measured one in two of them, but three times too small in YFe₂, and in 29 crystals whose d ln m/d ln V was 1 or more, another meta-GGA found no magnetic order in half, and typically differed by a factor of two in the rest."}, "notes": ["The values leave out spin–orbit coupling.", "The remaining notes are on the crystal's structure and ground state.", "r²SCAN can give a metal moments that are too large, or that the real one lacks, and can choose the wrong order."], "structure": {"cell": {"a": 3.959, "c": 7.809}, "sites": [["Hf", "1a", 0, 0, 0], ["Ti", "1b", 0, 0, 0.5], ["Zn", "1c", 0.5, 0.5, 0], ["Zn", "1d", 0.5, 0.5, 0.5], ["Zn", "4i", 0, 0.5, 0.2587]], "relaxed_in": "r²SCAN", "starting_structure": "a calculated one from the Alexandria database"}, "values": {"log_moment_slope_with_log_volume": 2.93, "hydrostatic_bulk_modulus_GPa": 111}, "ground_state": {"method": "r²SCAN", "program": "dft", "energy_above_hull_meV_per_atom": 27, "magnetic_order": "antiferromagnetic"}, "notes_on_the_results": {"notes": ["With 2% less and more volume (steps of 0.02 in ln V), and the shape and atoms relaxed, in the same magnetic order, the pressure changes by +2.31 and −2.11 GPa, which is a bulk modulus of 111 GPa. Each 1% of volume changes a by 0.33% and c by 0.33%.", "The integral of the spin density's size, which is 0.20 μB per atom, changes by −6.01% when squeezed and by +5.71% when stretched, so d ln m/d ln V is 2.93."]}, "run_times": {"this_property": ["r²SCAN relaxation in a fixed cell, 7 runs (16 atoms, 392 k-points, spin-polarised): from 19 s (1 step) to 31 s (3 steps) on 16 vCPUs (AMD EPYC), summing to 2.7 min."]}}